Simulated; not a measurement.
{"formula": "C18H10CuN4O4", "space_group": "P-1", "property": "one free layer's structure and bands, and the energy to peel it off the crystal", "method": {"name": "r²SCAN+rVV10, with HSE06 for the gap that is marked so", "program": "dft", "known_error": "Layers with moments or a Hubbard U are all but untested against measurement, and in our tests of r²SCAN+rVV10 on others its exfoliation energies lay within the wide scatter of measurements for three crystals and 35% under the one measurement for a fourth, the gaps of 11 monolayers were on average a fifth narrower than tunnelling spectra give on a substrate (which itself narrows them), and the ionisation energies of three dichalcogenides were within 0.15 eV of the usual values on a substrate, so that with the narrow gaps their affinities came out 0.4 to 0.6 eV too large, while wide-gap BN's ionisation energy was 1.5 eV too small. Those tests were all without HSE06."}, "notes": ["Here k is in the reciprocal vectors of the layer's cell.", "The layer's values leave out spin–orbit coupling.", "The free layer keeps the order of spins that it has within the crystal, and no other was tried.", "The shortest contact between the crystal's layers is H–H.", "The layer was relaxed with about 14 Å of vacuum between its images, keeping its symmetry, and wasn't tested for distortions or unstable vibrations. Its cell is converged to about 0.3% by its stress, with any steps made between relaxations in fixed cells.", "The space group and the ground state are the bulk crystal's, as are the sizes of the errors in the later notes, though their warnings about the method hold for the layer too.", "The remaining notes are on the crystal's structure and ground state.", "r²SCAN binds monovalent Cu in oxides too weakly against divalent Cu and the metal, by about 0.1 eV for each Cu atom in our test against measurement. So it makes Cu₂O unstable against CuO and Cu, though the real one is stable.", "Without a U, the gap in r²SCAN+rVV10 of a compound with moments on an open d shell can be several times too narrow.", "r²SCAN+rVV10 can choose the wrong magnetic order, or give one to a crystal that really has none."], "caution": "Some of these results are doubtful; see the notes after them.", "values": {"exfoliation_energy_meV_per_Å2": 33.3, "exfoliation_energy_meV_per_atom": 25, "layer_band_gap_eV": 1.62, "layer_gap_is_direct": true, "layer_valence_top_at": "k = (0.5, −0.5)", "layer_conduction_bottom_at": "k = (0.5, −0.5)", "layer_band_gap_hse06_eV": 3.16, "layer_ionisation_energy_eV": 4.34, "layer_electron_affinity_eV": 2.72, "layer_magnetic_order": "antiferromagnetic", "layer_thickness_between_outermost_nuclei_Å": 19.29, "layer_strain_when_freed_percent": {"least": -1.7, "greatest": 0.3}, "layer_spacing_in_the_crystal_Å": 13.23, "shortest_contact_between_layers_Å": 2.04}, "structure": {"free_layer": {"layer_group_in_its_standard_setting": "p-1", "cell": {"a": 6.64, "b": 8.189, "gamma": 92.67}, "columns": ["element", "x", "y", "height_Å", "moment_within_its_sphere_μB"], "atoms": [["Cu", 0.6239, 0.0663, -1.235, 0.67], ["Cu", 0.3761, 0.9337, 1.235, -0.67], ["C", 0.6232, 0.9494, -8.635, 0.0], ["C", 0.7975, 0.8646, -8.394, 0.0], ["C", 0.5908, 0.9976, -6.411, 0.0], ["C", 0.768, 0.9117, -6.166, 0.0], ["C", 0.3059, 0.1538, -5.468, 0.0], ["C", 0.4822, 0.0678, -5.31, 0.0], ["C", 0.8441, 0.8955, -4.818, 0.0], ["C", 0.0184, 0.8131, -4.5, 0.0], ["C", 0.2127, 0.214, -4.35, 0.0], ["C", 0.5569, 0.0495, -4.011, 0.0], ["C", 0.7401, 0.9674, -3.773, 0.0], ["C", 0.0815, 0.8087, -3.188, 0.0], ["C", 0.2951, 0.1856, -3.09, 0.0], ["C", 0.9703, 0.8864, -2.204, 0.0], ["C", 0.8975, 0.3367, -1.268, 0.0], ["C", 0.5327, 0.7179, -0.676, 0.0], ["C", 0.01, 0.4786, -0.64, 0.0], ["C", 0.4856, 0.4244, -0.233, 0.0], ["C", 0.5144, 0.5756, 0.233, 0.0], ["C", 0.99, 0.5214, 0.64, 0.0], ["C", 0.4673, 0.2821, 0.676, 0.0], ["C", 0.1024, 0.6633, 1.268, 0.0], ["C", 0.0297, 0.1136, 2.204, 0.0], ["C", 0.7049, 0.8144, 3.09, 0.0], ["C", 0.9185, 0.1913, 3.188, 0.0], ["C", 0.2599, 0.0326, 3.773, 0.0], ["C", 0.4431, 0.9505, 4.011, 0.0], ["C", 0.7873, 0.786, 4.35, 0.0], ["C", 0.9816, 0.1869, 4.5, 0.0], ["C", 0.1559, 0.1045, 4.818, 0.0], ["C", 0.5178, 0.9322, 5.31, 0.0], ["C", 0.6941, 0.8462, 5.468, 0.0], ["C", 0.2321, 0.0883, 6.166, 0.0], ["C", 0.4092, 0.0024, 6.411, 0.0], ["C", 0.2025, 0.1354, 8.394, 0.0], ["C", 0.3768, 0.0506, 8.635, 0.0], ["O", 0.873, 0.3366, -2.496, 0.0], ["O", 0.5124, 0.7061, -1.889, -0.01], ["O", 0.8298, 0.2235, -0.463, 0.04], ["O", 0.5766, 0.8582, -0.064, -0.03], ["O", 0.4234, 0.1418, 0.064, 0.03], ["O", 0.1702, 0.7765, 0.463, -0.04], ["O", 0.4876, 0.2939, 1.889, 0.01], ["O", 0.1271, 0.6634, 2.496, 0.0], ["N", 0.5204, 0.0155, -7.658, 0.0], ["N", 0.8699, 0.8457, -7.176, 0.0], ["N", 0.4629, 0.1063, -2.925, 0.03], ["N", 0.8046, 0.963, -2.498, 0.06], ["N", 0.1954, 0.037, 2.498, -0.06], ["N", 0.5371, 0.8937, 2.925, -0.03], ["N", 0.1301, 0.1543, 7.176, 0.0], ["N", 0.4796, 0.9845, 7.658, 0.0], ["H", 0.5669, 0.9637, -9.645, 0.0], ["H", 0.8797, 0.8114, -9.212, 0.0], ["H", 0.246, 0.1699, -6.463, 0.0], ["H", 0.1007, 0.7558, -5.292, 0.0], ["H", 0.0756, 0.2803, -4.398, 0.0], ["H", 0.2172, 0.7492, -2.896, 0.0], ["H", 0.2228, 0.227, -2.189, 0.0], ["H", 0.1043, 0.5533, -1.308, 0.0], ["H", 0.4774, 0.4038, -1.303, 0.0], ["H", 0.016, 0.8835, -1.162, 0.0], ["H", 0.984, 0.1165, 1.162, 0.0], ["H", 0.5226, 0.5962, 1.303, 0.0], ["H", 0.8957, 0.4467, 1.308, 0.0], ["H", 0.7772, 0.773, 2.189, 0.0], ["H", 0.7828, 0.2508, 2.896, 0.0], ["H", 0.9244, 0.7197, 4.398, 0.0], ["H", 0.8993, 0.2442, 5.292, 0.0], ["H", 0.754, 0.8301, 6.463, 0.0], ["H", 0.1203, 0.1886, 9.212, 0.0], ["H", 0.4331, 0.0363, 9.645, 0.0]], "relaxed_in": "r²SCAN+rVV10"}, "bulk_crystal": {"cell": {"a": 6.726, "b": 8.203, "c": 13.699, "alpha": 103.65, "beta": 95.37, "gamma": 93.64}, "sites": [["Cu", "2i", 0.0989, 0.5311, 0.4053], ["C", "2i", 0.0162, 0.5798, 0.8034], ["C", "2i", 0.0199, 0.1969, 0.4484], ["C", "2i", 0.0175, 0.0829, 0.5174], ["C", "2i", 0.0306, 0.7187, 0.9834], ["C", "2i", 0.0506, 0.8504, 0.1502], ["C", "2i", 0.1266, 0.0752, 0.8688], ["C", "2i", 0.1148, 0.6097, 0.9012], ["C", "2i", 0.1488, 0.2071, 0.0354], ["C", "2i", 0.169, 0.3492, 0.2151], ["C", "2i", 0.2567, 0.4128, 0.7361], ["C", "2i", 0.2518, 0.2416, 0.137], ["C", "2i", 0.2908, 0.5313, 0.9145], ["C", "2i", 0.3614, 0.4304, 0.8317], ["C", "2i", 0.3795, 0.7953, 0.406], ["C", "2i", 0.4295, 0.1721, 0.1622], ["C", "2i", 0.4242, 0.3259, 0.3346], ["C", "2i", 0.485, 0.7847, 0.7385], ["C", "2i", 0.4976, 0.043, 0.5477], ["O", "2i", 0.0197, 0.8547, 0.6435], ["O", "2i", 0.0721, 0.356, 0.4938], ["O", "2i", 0.32, 0.7094, 0.4671], ["O", "2i", 0.338, 0.7555, 0.3128], ["N", "2i", 0.0885, 0.4847, 0.7221], ["N", "2i", 0.1286, 0.7479, 0.0768], ["N", "2i", 0.2261, 0.1028, 0.9599], ["N", "2i", 0.2558, 0.3901, 0.3113], ["H", "2i", 0.0442, 0.1373, 0.5982], ["H", "2i", 0.1848, -0.0091, 0.8067], ["H", "2i", 0.1293, 0.8743, 0.2258], ["H", "2i", 0.3114, 0.3396, 0.6689], ["H", "2i", 0.3667, 0.5535, 0.9903], ["H", "2i", 0.3462, 0.8313, 0.7144], ["H", "2i", 0.4109, -0.009, 0.5979], ["H", "2i", 0.4961, 0.0867, 0.1036], ["H", "2i", 0.497, 0.3666, 0.8371], ["H", "2i", 0.4885, 0.36, 0.4131]], "relaxed_in": "r²SCAN+rVV10", "starting_structure": "a measured one from the Crystallography Open Database"}}, "ground_state": {"method": "r²SCAN+rVV10", "program": "dft", "energy_above_hull_meV_per_atom": 247, "magnetic_order": "antiferromagnetic"}, "notes_on_the_results": {"notes": ["Where the edges lie is less sure than the gap, since other valleys may come close.", "In HSE06, by the DFT code, at the same positions and without spin–orbit coupling, the layer's gap is 3.16 eV. The crystal's gap in HSE06 is 3.59 eV.", "Another pattern of opposed spins may be lower in the crystal.", "The remaining notes are on the crystal's structure and ground state.", "The crystal's relaxation moved far from the starting structure."]}, "run_times": {"this_property": ["r²SCAN+rVV10 single point, 5 runs (74 atoms, spin-polarised): from 33 s (24 k-points) to 53 s (12 k-points, cell with vacuum) on 16 vCPUs (AMD EPYC), summing to 3.5 min.", "r²SCAN+rVV10 relaxation in a fixed cell, 5 runs (74 atoms, 12 k-points, spin-polarised, cell with vacuum): from 2.4 min (12 steps) to 5.0 min (20 steps) on 16 vCPUs (AMD EPYC), summing to 17 min.", "r²SCAN+rVV10 single point with band energies, 2 runs (74 atoms, 12 k-points, spin-polarised, cell with vacuum): 2.9 min (bands at 34 k-points) and 3.2 min (bands at 47 k-points) on 16 vCPUs (AMD EPYC).", "HSE06 single point with band energies, 2 runs (74 atoms, spin-polarised): 98 s (12 k-points, bands at 6 k-points) and 2.2 min (6 k-points, bands at 3 k-points, cell with vacuum) on 32 vCPUs (AMD EPYC).", "Together these used 9.0 vCPU-hours."]}}